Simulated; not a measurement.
{"formula": "YbAuIn2", "space_group": "Cmcm", "property": "electric field gradients and quadrupole couplings", "method": {"name": "r²SCAN", "program": "dft", "known_error": "These runs use's own PAW data, which differ from the ground state's."}, "notes": ["The gradients are for atoms at rest. Vzz is the tensor's principal value of largest size. A coupling is the size of eQVzz/h, for the isotope's tabulated quadrupole moment Q (Stone, IAEA, INDC(NDS)-0833, 2021).", "Spin–orbit coupling is left out, which can move the gradients at and beside Yb, Au and In. In our tests it moved some heavy elements' by next to nothing, and Bi's in Bi₂Se₃ by over half.", "The remaining notes are on the crystal's structure and ground state.", "r²SCAN binds trivalent Yb too weakly, by about 0.6 eV for each Yb atom beyond its usual error, and divalent YbCl₂ by 0.4, in our tests against measurement. It also puts Yb's filled 4f levels too high, which narrows the gap of a compound of divalent Yb or closes it."], "caution": "Some of these results are doubtful; see the notes after them.", "structure": {"cell": {"a": 4.557, "b": 10.771, "c": 7.557}, "sites": [["Yb", "4c", 0, 0.0762, 0.25], ["Au", "4c", 0, 0.7893, 0.25], ["In", "8f", 0, 0.3664, 0.0499]], "relaxed_in": "r²SCAN", "starting_structure": "a measured one from the Crystallography Open Database"}, "values": {"sites": {"Yb": {"Vzz_1e21_V_per_m2": null}, "Au": {"Vzz_1e21_V_per_m2": 6.68, "asymmetry": 0.35, "Vzz_axis": "along c", "isotope": "197Au", "quadrupole_coupling_size_MHz": 88.3, "highest_NQR_line_MHz": 45.0}, "In": {"Vzz_1e21_V_per_m2": 5.05, "asymmetry": 0.29, "isotope": "115In", "quadrupole_coupling_size_MHz": 94.3, "highest_NQR_line_MHz": 15.6}}}, "ground_state": {"method": "r²SCAN", "program": "dft", "energy_above_hull_meV_per_atom": 0, "magnetic_order": "none"}, "notes_on_the_results": {"notes": ["In 10²¹ V/m², Vzz comes out as +10.4 (asymmetry 0.83) at Yb. That isn't given as a value, since the f shell may be partly filled, and this calculation can't be relied on for which of its orbitals are filled.", "By Löwdin's projections in the DFT code, Au's d orbitals hold 9.57 electrons, and dxy + dx²−y² − (dxz + dyz)/2 − dz² is +0.01, with z along the axis of Vzz. These counts move charge from anions to cations, so they compare only between sites with like neighbours, and to about 0.03 electron. A positive imbalance makes Vzz more positive, but uneven p orbitals, which aren't counted, often outweigh it.", "The gradient at Au is less sure than the known error says. Those of linear gold(I) were 11 to 38% too small, and those of square-planar gold(III) up to 1.9 mm/s off, most of all where the measured one is near zero.", "At In, a coarser mesh of k-points may change the gradient by up to a quarter, or by 0.04 × 10²¹ V/m² where it is small.", "Where the asymmetry is near 1, Vzz's sign and axis say little."]}, "run_times": {"this_property": ["r²SCAN single point with electric field gradients (8 atoms, 2,240 k-points): 2.0 min on 4 vCPUs (Intel Xeon).", "r²SCAN single point with electric field gradients on a coarser k-mesh as a check (8 atoms, 960 k-points): 30 s on 4 vCPUs (Intel Xeon).", "r²SCAN single point (8 atoms, 540 k-points): 57 s on 4 vCPUs (AMD EPYC).", "Together these used 14 vCPU-minutes."]}}